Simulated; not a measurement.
{"formula": "ScTc2Be9", "space_group": "P6_3/mmc", "property": "optical response and colour of a metal", "method": {"name": "r²SCAN", "program": "dft", "known_error": "In our tests on 21 metals, its reflectance near 633 nm missed the measured one by 4 percentage points in the median, but by 19 to 28 in copper, TiN and AuAl₂, and in an earlier test by 38 in VN."}, "notes": ["The spectrum is that of independent particles, without local fields or spin–orbit coupling. The free electrons' damping isn't calculated, but taken as 0.1 eV. The transitions between bands are smeared by 0.1 eV, and their lifetimes, which would smooth peaks and dips, are left out.", "A reflectance is a flat surface's at normal incidence, and the colour is that of its mirror reflection in daylight. They and ε are means over polarisations. The film is free-standing and has that mean ε, and the sunlight is AM1.5G. The sphere is far smaller than the wavelength, and a value for a range is a mean over photon energy. The dip is the lowest clear local minimum from 390 to 750 nm, and its place is only rough.", "The lowest plasmon is taken as the first energy at which ε₁ rises through zero with an ε₂ under 2, or under 5 if that zero is sharp. The strongest peak of energy loss can lie far higher. Over 8 eV ε₁ often grazes zero, so the plasmon can be many eV wide, and another zero could have counted. Its energy hasn't been tested against measurement."], "values": {"unscreened_plasma_energy_of_free_electrons_eV": 3.21, "polarisation_of_plasmon_and_onset": "none, as they are those of the mean ε", "lowest_plasmon_eV": 20.03, "interband_onset_eV": null, "reflectance_percent": {"450 nm": 54, "550 nm": 56, "633 nm": 57, "650 nm": 57}, "permittivity_at_633_nm": {"ε1": 2.5, "ε2": 26}, "dip_in_reflectance": {"wavelength_nm": 450, "reflectance_percent": 54}, "interband_ε2": {"0.5 eV": 73, "0.75 eV": 36, "1 eV": 34, "1.25 eV": 33, "1.5 eV": 33, "2 eV": 25, "3 eV": 22, "5 eV": 6.0}, "colour_CIELAB": {"L*": 80, "a*": -1, "b*": 1, "C*": 1}, "sunlight_absorbed_by_an_opaque_piece_percent": 41, "daylight_through_a_10_nm_film_percent": 17, "width_of_hyperbolic_range_eV": 0.0, "absorption_of_a_small_sphere_in_water_um2_per_um3": {"400 to 700 nm": 11, "700 to 1350 nm": 3.8}, "mean_interband_ε2_from_800_to_2500_nm": 38}, "structure": {"cell": {"a": 4.401, "c": 14.081}, "sites": [["Sc", "2c", "1/3", "2/3", 0.25], ["Tc", "4f", "1/3", "2/3", 0.031], ["Be", "2a", 0, 0, 0], ["Be", "2b", 0, 0, 0.25], ["Be", "2d", "1/3", "2/3", 0.75], ["Be", "12k", 0.1694, 0.3388, 0.6217]], "relaxed_in": "r²SCAN", "starting_structure": "a calculated one from the Alexandria database"}, "ground_state": {"method": "r²SCAN", "program": "dft", "energy_above_hull_meV_per_atom": 0, "magnetic_order": "none"}, "notes_on_the_results": {"notes": ["The mean ε₁ first rises through zero at 0.77 eV, but with an ε₂ of 38 that is too damped to count as a plasmon. The lowest zero that is sharp, or has little loss, is the plasmon at 20.03 eV.", "The mean ε₂ of the transitions between bands is already over 1 at 0.3 eV, the lowest energy that is looked at, so no onset is given. A clear window, in which it stays under 1 just above the plasmon, is looked for only where the plasmon lies under 5 eV.", "At 633 nm, by axis, ε is 5.1 + 28i across c and −2.8 + 21i along c.", "The absorption of a small sphere of it in water has no strong, clear peak between 0.5 and 5 eV, but rises to 89 μm² per μm³ by 5 eV. The sphere's plasmon needs ε₁ near −3.5 and a small ε₂.", "From 0.90 eV to 2.47 eV, ε₁ is negative for one polarisation and positive for another, and that is the widest of several such stretches. But to count as hyperbolic it has to be larger in size than ε₂ in both, and no such range is 0.05 eV wide. Within that stretch it comes nearest at 1.68 eV, where ε is 9.0 + 33i across c and −7.1 + 26i along c."]}, "run_times": {"this_property": ["r²SCAN single point with independent-particle optics (24 atoms, 300 k-points, 172 bands, k·p interpolation between the k-points): 2.6 min on 4 vCPUs (Intel Xeon)."]}}